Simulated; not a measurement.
{"formula": "La2CrO6", "space_group": "C2/c", "property": "large polarons", "method": {"name": "r²SCAN, by Fröhlich's model and Feynman's solution of it, from the band masses, the Born charges and the vibrations at Γ", "program": "dft", "known_error": "In our tests on six simple semiconductors and halides, the electrons' coupling lay within 20% of the value that follows from measurements in five (listed by Devreese, arXiv:cond-mat/0004497) and was half of it in CuCl (whose measured phonon we took from memory), and holes, edges of d or f bands and compounds of Pb, Bi or Po weren't tested."}, "notes": ["Masses are in electron masses, at the polar phonons' energy from each band edge, and α is the Fröhlich coupling. The model leaves out short-range forces, which can trap a carrier whatever its α.", "Here k is in the reciprocal vectors of the cell that is given.", "The remaining notes are on the crystal's structure and ground state.", "The gap in r²SCAN is typically 20 to 30% too narrow, by our tests."], "caution": "Some of these results are doubtful; see the notes after them.", "values": {"electron_frohlich_coupling": null, "electron_polaron_binding_meV": null, "electron_polaron_mass_m_e": null, "hole_frohlich_coupling": null, "hole_polaron_binding_meV": null, "hole_polaron_mass_m_e": null, "mean_longitudinal_polar_phonon_meV": 51}, "structure": {"cell": {"a": 14.443, "b": 4.403, "c": 8.447, "beta": 107.29}, "sites": [["La", "8f", 0.1697, 0.0077, 0.0847], ["Cr", "4e", 0, 0.4581, 0.25], ["O", "8f", 0.0013, 0.2368, 0.4074], ["O", "8f", 0.0978, 0.3329, 0.7976], ["O", "8f", 0.2437, 0.4791, 0.622]], "relaxed_in": "r²SCAN", "starting_structure": "a measured one from the Crystallography Open Database"}, "ground_state": {"method": "r²SCAN", "program": "dft", "energy_above_hull_meV_per_atom": 0, "magnetic_order": "none"}, "notes_on_the_results": {"notes": ["ε∞ is 4.56 and ε₀ is 16.9, and 1/ε∞ − 1/ε₀, as a mean over directions, is 0.160. The longitudinal polar modes that screen most lie between 20 and 119 meV. One mean stands for them only roughly.", "Electrons, at the zone-boundary point k = (1, 0, 0): the conductivity mass is 4.3, and α uses ⟨√m⟩² = 7.0. Summed over the polar modes, α is 7.16, and with a mean phonon of 51 meV the length √(ħ/2mω) is 3.2 Å. The polaron is bound by 428 meV, and its mass is 170. With the band's anisotropy, the coupling is taken to add to the polaron's mass as α = 8.29 would in a round band. By direction and band, the masses run from about 2.4 to 24 or more, so one mass stands for them only roughly. The polaron's binding and mass are unsure, since so strongly coupled a carrier may well trap itself and hop, which a large polaron's model doesn't describe. None of these numbers for the electrons counts as a value, since in r²SCAN another valley at a point near k = (0, 0.38, 0), or a flat stretch of the band, lies within 0.05 eV of their edge, and the model leaves that out.", "Holes, at a point near k = (0.53, 0.23, −0.35): the conductivity mass is 2.7, and α uses ⟨√m⟩² = 3.7. Summed over the polar modes, α is 5.16, and with a mean phonon of 51 meV the length √(ħ/2mω) is 4.5 Å. The polaron is bound by 285 meV, and its mass is 16. With the band's anisotropy, the coupling is taken to add to the polaron's mass as α = 5.79 would in a round band. By direction and band, the masses run from about 1.7 to 14 or more, so one mass stands for them only roughly. The polaron's mass is unsure, since at so strong a coupling it rises steeply with any error in α, and the carrier may trap itself. None of these numbers for the holes counts as a value, since in r²SCAN another valley at the zone-boundary point k = (1, 0, 0), or a flat stretch of the band, lies within 0.05 eV of their edge, and the model leaves that out."]}, "run_times": {"this_property": ["r²SCAN DFPT Γ-point phonons, permittivity and Born charges with their ground state (18 atoms, 72 k-points, further k-points of its own for the field's response): 41 s on 16 vCPUs (AMD EPYC).", "r²SCAN single point with band energies, 2 runs (18 atoms, 36 k-points): 11 s (bands at 105 k-points) and 21 s (bands at 393 k-points) on 16 vCPUs (AMD EPYC).", "r²SCAN single point with band energies, 6 runs (18 atoms, 36 k-points): from 8 s (bands at 1 k-point) to 15 s (bands at 20 k-points) on 4 vCPUs (AMD EPYC), summing to 66 s.", "Together these used 24 vCPU-minutes."]}}